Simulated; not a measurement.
{"material": "amorphous SiO₂/largely crystalline HfO₂ with an oxide layer of 50% Ga and 50% Lu", "family": "dipole layers between amorphous silica and largely crystalline hafnia", "design": {"dopant": "Ga", "codopant": "Lu", "share": 50}, "added_cations_1e14_per_cm2": {"Ga": 3.63, "Lu": 3.63}, "method": "Learned potentials made this structure. NEP89 quenched the two films, and PET-MAD relaxed them, and then, with every mass set to 25 u, melted the middle of the stack at 5000 K, held it at 3200 K for 4.5 ps, cooled it to 1400 K in 9 ps and then to 100 K, and relaxed it. r²SCAN at 500 eV (PAW, Γ point, dipole correction) then relaxed it for up to 12 steps, towards 0.12 eV/Å. Atoms tagged 0 stayed where the potentials put them, and those tagged 2 moved as one body. The undoped stacks' and crystalline oxides' values were calculated beforehand in the DFT code, with the same PAW files. A threshold shift is the vacuum step of a blank, which is the same stack with a layer of HfO₂, less this stack's.", "check_against_measurements": "This method missed its check: for six elements, differences between mean shifts were 0.32 V off, where 0.25 was allowed and predicting no change gives 0.44. That supports a large change's direction, and not its size. The other quantities are unchecked. No measured shift was compared for Ga. No measured shift was compared for Lu.", "limits": "There is no silicon channel, gate metal or fixed charge, and the layer was put at the interface by hand. The potentials have no explicit long-range electrostatics. PET-MAD's energies favour large dipoles more than r²SCAN's do, so it probably exaggerates differences between layers. The slab's free faces can set its gap. The melt's height is fixed by an assumed volume for each oxide, which the added thickness mostly repeats.", "note": "This is one small glass. Its step scatters from glass to glass by 0.6 to 1.2 V, depending on the layer, so only the mean of many is a prediction. A state's shares are as the DFT code divides it among the atoms, and another division would give other shares.", "zero_of_the_shifts": "The blank only adds HfO₂ to HfO₂, which should shift nothing, yet its vacuum step lies 0.26 ± 0.05 V from that of the stack with no layer, for an unknown cause. So the zero of these shifts is unsure by about that much, and those from the blank were mostly more negative than the measured ones.", "threshold_shift_of_all_cells_V": {"mean": 0.022, "standard_error": 0.071, "cells": 127, "mean_from_the_stack_with_no_layer": 0.288}, "r2SCAN": {"vacuum_step_hafnia_less_silica_eV": -2.241, "slab_gap_eV": 3.775, "highest_filled_state_shares": {"Si": 0.01, "O": 0.93, "Hf": 0.03, "Ga": 0.0, "Lu": 0.03}, "lowest_empty_state_shares": {"Si": 0.0, "O": 0.4, "Hf": 0.6, "Ga": 0.0, "Lu": 0.0}, "threshold_shift_V": 0.4, "largest_force_left_eV_per_angstrom": 0.539, "dopants": {"Ga": {"effective_coordination_number": 3.98, "oxygen_bond_angstrom": 1.871, "share_of_its_oxygens_on_Si": 0.5, "share_of_its_oxygens_on_Hf": 0.38}, "Lu": {"effective_coordination_number": 4.96, "oxygen_bond_angstrom": 2.219, "share_of_its_oxygens_on_Si": 0.6, "share_of_its_oxygens_on_Hf": 0.35}}, "Si_O_Si_bridges": 41, "oxygens_on_one_Si": 14, "O_O_bonds": 0}, "structure_from_the_learned_potentials": {"cell_angstrom": [10.5, 10.5, 29.0], "elements": "Si O O O O Si Si O O O Si O Si O O Si Si O Si Si O O O O O O O Si O O Si O O O O O O O Si O Si Si O O Si O Si O O O O Si O O O O Si O O O Si O O Si O O Si O O Si Si Si O O O O Hf O O Hf Hf O O O O O Hf O O O O O Hf O O O Hf O O O O O O Hf O O Hf Hf Hf O O O O O Hf O O Hf Hf Hf O O Hf O O Hf O O O O Hf Hf O O Hf O Hf O Hf Hf O Hf Hf O Ga O O Lu O Ga Ga Lu Ga O O O O O O O O Lu Lu O", "tags": "11111010010010001101010101001101001111001001101010010010000111100101101111211121121112111212112221221111212212122111111222222121212211222212222211111111111111111111", "positions_angstrom": [[7.007, 2.711, 12.621], [8.346, 8.069, 10.321], [4.106, 10.462, 11.718], [9.622, 9.71, 11.86], [7.695, 1.874, 13.814], [1.683, 9.349, 5.994], [9.144, 6.798, 9.729], [3.358, 4.165, 8.59], [4.925, 0.256, 5.752], [9.165, 5.72, 10.938], [9.61, 0.079, 6.178], [5.833, 0.377, 8.218], [3.19, 6.228, 14.209], [0.012, 7.313, 8.87], [5.95, 8.423, 5.422], [5.747, 9.278, 8.488], [8.507, 1.762, 10.077], [2.568, 7.928, 10.892], [7.364, 8.308, 6.266], [5.335, 9.419, 12.278], [2.105, 6.207, 7.837], [10.22, 4.115, 12.801], [8.967, 1.576, 6.0], [10.372, 1.134, 13.637], [4.511, 8.769, 7.543], [5.148, 8.786, 9.888], [7.072, 8.589, 7.85], [4.584, 9.181, 5.949], [8.266, 0.148, 9.896], [2.934, 6.061, 12.626], [1.116, 0.447, 8.299], [4.441, 5.358, 14.618], [8.209, 4.13, 6.69], [3.106, 8.949, 5.271], [4.801, 8.797, 16.588], [0.465, 6.933, 12.4], [7.28, 2.229, 11.088], [6.873, 9.692, 11.853], [8.014, 2.541, 6.922], [8.266, 6.064, 8.591], [5.148, 8.43, 15.058], [0.682, 6.831, 7.466], [0.907, 7.991, 6.387], [2.093, 1.479, 11.992], [8.268, 9.514, 11.016], [1.533, 2.036, 8.284], [10.351, 10.069, 13.24], [8.243, 2.182, 8.494], [1.664, 5.481, 10.412], [2.145, 10.183, 7.306], [6.48, 2.259, 6.515], [2.835, 0.702, 10.788], [10.131, 0.107, 7.736], [10.202, 5.732, 6.81], [8.501, 3.05, 18.542], [7.892, 6.78, 6.097], [8.597, 5.654, 7.041], [3.987, 2.076, 7.324], [8.492, 9.428, 5.859], [3.612, 7.842, 14.579], [1.79, 6.636, 11.613], [4.063, 6.305, 9.686], [9.922, 2.117, 10.769], [5.31, 1.259, 6.956], [0.48, 10.253, 5.3], [3.589, 1.826, 9.878], [3.064, 2.584, 8.522], [1.714, 10.485, 9.806], [4.922, 7.839, 12.026], [2.675, 5.5, 9.157], [4.149, 7.65, 10.575], [9.072, 5.159, 12.474], [5.243, 0.385, 18.018], [0.173, 3.707, 16.367], [1.9, 9.337, 21.915], [9.004, 5.57, 18.117], [6.931, 9.472, 18.162], [9.589, 0.482, 17.489], [8.899, 9.337, 21.914], [3.786, 9.431, 18.2], [1.864, 6.416, 19.63], [3.651, 9.011, 23.728], [5.423, 8.708, 19.361], [8.747, 8.94, 18.987], [1.904, 10.232, 18.127], [1.896, 1.365, 21.714], [10.411, 4.115, 18.214], [0.393, 2.479, 19.294], [3.705, 5.397, 20.102], [5.4, 4.086, 21.914], [5.734, 3.151, 18.551], [8.9, 4.089, 21.917], [5.266, 6.738, 19.515], [5.388, 9.566, 13.914], [3.649, 1.318, 23.668], [0.148, 6.57, 23.678], [3.651, 10.45, 22.197], [7.099, 5.618, 20.004], [7.15, 6.569, 23.673], [1.901, 4.089, 21.912], [7.09, 7.306, 18.101], [7.192, 0.546, 19.772], [3.654, 0.096, 20.087], [5.242, 1.527, 19.581], [0.152, 3.759, 23.727], [0.411, 7.704, 19.0], [5.399, 7.865, 23.304], [0.149, 10.452, 22.198], [7.13, 4.58, 18.114], [7.148, 3.759, 23.729], [0.139, 0.09, 20.124], [0.149, 9.013, 23.727], [8.897, 1.365, 21.717], [7.329, 5.102, 16.169], [3.735, 4.081, 18.07], [7.326, 9.924, 16.349], [1.907, 3.15, 13.793], [9.133, 1.238, 19.324], [8.961, 6.957, 19.537], [8.899, 7.865, 23.304], [8.901, 6.616, 21.72], [3.651, 6.569, 23.676], [5.399, 2.614, 23.303], [5.397, 1.364, 21.717], [0.149, 1.319, 23.67], [1.853, 1.125, 19.61], [7.148, 9.01, 23.728], [1.779, 5.908, 14.992], [5.397, 6.612, 21.72], [3.285, 7.597, 18.861], [8.9, 2.614, 23.303], [1.899, 7.866, 23.308], [3.362, 2.5, 19.297], [5.19, 5.515, 17.918], [0.15, 5.204, 22.205], [5.401, 9.336, 21.912], [3.65, 5.203, 22.202], [7.15, 1.318, 23.674], [0.006, 9.102, 17.555], [7.15, 5.201, 22.202], [1.898, 6.616, 21.723], [1.9, 2.614, 23.3], [7.151, 10.452, 22.2], [3.649, 3.76, 23.728], [0.438, 2.481, 12.428], [8.729, 6.194, 13.717], [9.398, 7.675, 16.437], [8.585, 0.692, 15.26], [3.253, 0.478, 14.999], [1.656, 3.997, 15.352], [2.351, 9.5, 14.837], [3.583, 1.969, 13.609], [7.72, 6.984, 16.336], [0.045, 5.44, 20.117], [9.413, 9.428, 14.419], [5.472, 2.977, 13.105], [6.389, 7.361, 15.026], [3.168, 3.492, 16.355], [1.251, 8.676, 16.051], [1.252, 9.255, 13.391], [7.586, 4.31, 12.595], [10.479, 7.374, 14.462], [6.457, 5.241, 14.233], [1.849, 4.952, 18.264]]}, "structure_after_r2SCAN": {"cell_angstrom": [10.5, 10.5, 29.0], "elements": "Si O O O O Si Si O O O Si O Si O O Si Si O Si Si O O O O O O O Si O O Si O O O O O O O Si O Si Si O O Si O Si O O O O Si O O O O Si O O O Si O O Si O O Si O O Si Si Si O O O O Hf O O Hf Hf O O O O O Hf O O O O O Hf O O O Hf O O O O O O Hf O O Hf Hf Hf O O O O O Hf O O Hf Hf Hf O O Hf O O Hf O O O O Hf Hf O O Hf O Hf O Hf Hf O Hf Hf O Ga O O Lu O Ga Ga Lu Ga O O O O O O O O Lu Lu O", "tags": "11111010010010001101010101001101001111001001101010010010000111100101101111211121121112111212112221221111212212122111111222222121212211222212222211111111111111111111", "positions_angstrom": [[6.71, 2.929, 12.418], [8.39, 8.142, 10.34], [4.009, 10.324, 11.424], [9.279, 9.7, 12.272], [7.407, 2.157, 13.613], [1.683, 9.349, 5.994], [9.133, 6.847, 9.707], [3.358, 4.165, 8.59], [4.925, 0.256, 5.752], [9.146, 5.742, 10.891], [9.61, 0.079, 6.178], [5.833, 0.377, 8.218], [2.847, 6.303, 14.127], [0.012, 7.313, 8.87], [5.95, 8.423, 5.422], [5.747, 9.278, 8.488], [8.412, 1.864, 10.083], [2.567, 7.938, 10.734], [7.364, 8.308, 6.266], [5.186, 9.432, 12.118], [2.105, 6.207, 7.837], [9.871, 4.226, 12.957], [8.967, 1.576, 6.0], [10.199, 1.484, 13.528], [4.511, 8.769, 7.543], [5.223, 8.678, 9.868], [7.072, 8.589, 7.85], [4.584, 9.181, 5.949], [8.344, 0.232, 10.047], [2.817, 6.105, 12.533], [1.116, 0.447, 8.299], [4.011, 5.418, 14.737], [8.209, 4.13, 6.69], [3.106, 8.949, 5.271], [4.644, 8.921, 16.305], [0.413, 7.132, 12.202], [7.082, 2.35, 10.942], [6.728, 9.708, 11.802], [8.014, 2.541, 6.922], [8.266, 6.064, 8.591], [4.856, 8.545, 14.776], [0.682, 6.831, 7.466], [0.907, 7.991, 6.387], [2.096, 1.421, 12.105], [8.179, 9.544, 11.097], [1.533, 2.036, 8.284], [10.222, 10.398, 13.374], [8.243, 2.182, 8.494], [1.606, 5.483, 10.361], [2.145, 10.183, 7.306], [6.48, 2.259, 6.515], [2.758, 0.733, 10.807], [10.131, 0.107, 7.736], [10.202, 5.732, 6.81], [7.945, 3.281, 18.058], [7.892, 6.78, 6.097], [8.597, 5.654, 7.041], [3.987, 2.076, 7.324], [8.492, 9.428, 5.859], [3.315, 7.923, 14.395], [1.725, 6.709, 11.468], [4.081, 6.232, 9.706], [9.797, 2.361, 10.756], [5.31, 1.259, 6.956], [0.48, 10.253, 5.3], [3.515, 1.87, 9.912], [3.064, 2.584, 8.522], [1.608, 10.532, 9.836], [4.869, 7.788, 12.005], [2.675, 5.5, 9.157], [4.152, 7.612, 10.518], [8.808, 5.278, 12.407], [4.728, 0.65, 17.49], [-0.404, 3.696, 15.941], [1.354, 9.633, 21.376], [8.47, 5.774, 17.588], [6.409, 9.702, 17.597], [9.303, 0.904, 17.191], [8.352, 9.633, 21.374], [3.231, 9.762, 17.59], [1.339, 6.702, 19.045], [3.104, 9.307, 23.188], [4.924, 8.981, 18.87], [8.248, 9.26, 18.43], [1.338, 10.554, 17.625], [1.35, 1.66, 21.174], [9.866, 4.328, 17.786], [-0.197, 2.827, 19.012], [3.153, 5.674, 19.562], [4.853, 4.381, 21.374], [5.164, 3.38, 17.982], [8.354, 4.385, 21.377], [4.715, 7.038, 18.985], [4.998, 9.757, 13.72], [3.103, 1.614, 23.128], [-0.398, 6.866, 23.139], [3.105, 10.746, 21.658], [6.542, 5.846, 19.494], [6.604, 6.865, 23.134], [1.354, 4.385, 21.372], [6.684, 7.515, 17.574], [6.623, 0.785, 19.32], [3.098, 0.384, 19.525], [4.699, 1.767, 19.047], [-0.394, 4.055, 23.187], [-0.126, 7.976, 18.461], [4.853, 8.161, 22.764], [-0.398, 10.748, 21.658], [6.564, 4.806, 17.661], [6.602, 4.055, 23.189], [-0.376, 0.364, 19.645], [-0.398, 9.308, 23.187], [8.351, 1.661, 21.177], [6.827, 5.193, 15.665], [3.202, 4.305, 17.486], [7.048, 10.526, 15.972], [1.731, 3.461, 13.355], [8.567, 1.514, 18.956], [8.465, 7.268, 18.946], [8.352, 8.161, 22.765], [8.354, 6.912, 21.18], [3.105, 6.865, 23.136], [4.853, 2.909, 22.764], [4.851, 1.66, 21.178], [-0.397, 1.615, 23.13], [1.289, 1.443, 19.073], [6.601, 9.306, 23.188], [1.357, 6.039, 14.755], [4.851, 6.908, 21.18], [2.776, 7.916, 18.354], [8.353, 2.91, 22.763], [1.352, 8.162, 22.768], [2.819, 2.802, 18.768], [4.659, 5.759, 17.416], [-0.396, 5.5, 21.665], [4.854, 9.631, 21.372], [3.104, 5.498, 21.663], [6.604, 1.614, 23.135], [-0.471, 9.441, 16.963], [6.604, 5.497, 21.662], [1.352, 6.912, 21.183], [1.353, 2.91, 22.76], [6.604, 10.748, 21.661], [3.103, 4.056, 23.188], [0.33, 2.738, 12.272], [8.493, 6.443, 13.514], [9.02, 7.808, 16.003], [8.458, 1.379, 15.2], [2.958, 0.473, 15.272], [0.994, 4.135, 14.88], [2.13, 9.534, 14.693], [3.332, 2.219, 13.914], [7.432, 6.994, 15.863], [-0.476, 5.709, 19.568], [9.574, 9.989, 14.836], [5.178, 3.273, 12.943], [6.082, 7.516, 14.606], [2.597, 3.439, 15.838], [1.105, 8.642, 15.913], [1.056, 9.495, 13.255], [7.294, 4.522, 12.344], [10.25, 7.576, 14.181], [5.893, 5.445, 13.766], [1.316, 5.185, 17.69]]}, "run_times": ["melt and quench of 2 cells with the learned potential PET-MAD, 64 runs (164 atoms): 2,019 to 6,539 s each on 4 vCPUs (AMD EPYC, Intel Xeon).", "r²SCAN relaxation, 128 runs (164 atoms): 152 to 1,283 s each on 16 vCPUs (AMD EPYC, Intel Xeon).", "HSE06 single point, 3 runs (164 atoms): 629 to 732 s each on 16 vCPUs (AMD EPYC)."]}